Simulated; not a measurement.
{"material": "amorphous SiO₂/largely crystalline HfO₂ with an oxide layer of 50% Dy and 50% W", "family": "dipole layers between amorphous silica and largely crystalline hafnia", "design": {"dopant": "Dy", "codopant": "W", "share": 50}, "added_cations_1e14_per_cm2": {"Dy": 3.63, "W": 3.63}, "method": "Learned potentials made this structure. NEP89 quenched the two films, and PET-MAD relaxed them, and then, with every mass set to 25 u, melted the middle of the stack at 5000 K, held it at 3200 K for 4.5 ps, cooled it to 1400 K in 9 ps and then to 100 K, and relaxed it. r²SCAN in our DFT code at 500 eV (PAW, Γ point, dipole correction) then relaxed it for up to 12 steps, towards 0.12 eV/Å. Atoms tagged 0 stayed where the potentials put them, and those tagged 2 moved as one body. The undoped stacks' and crystalline oxides' values were calculated beforehand in our DFT code, with the same PAW files. A threshold shift is the vacuum step of a blank, which is the same stack with a layer of HfO₂, less this stack's. The learned potential is poor for open 4f shells, so it melted Y in place of Dy, and only the DFT relaxation tells the two apart. There Dy is trivalent, with its 4f electrons held in the core, so their levels are left out of the gap.", "check_against_measurements": "This method missed its check: for six elements, differences between mean shifts were 0.32 V off, where 0.25 was allowed and predicting no change gives 0.44. That supports a large change's direction, and not its size. The other quantities are unchecked. Measured with Dy alone, in other stacks: about −0.25 V from a 1 nm cap, of which an unknown share reached the interface (Van Elshocht et al., Journal of Vacuum Science and Technology B 27, 209, 2009). No measured shift was compared for W.", "limits": "There is no silicon channel, gate metal or fixed charge, and the layer was put at the interface by hand. The potentials have no explicit long-range electrostatics. PET-MAD's energies favour large dipoles more than r²SCAN's do, so it probably exaggerates differences between layers. The slab's free faces can set its gap. The melt's height is fixed by an assumed volume for each oxide, which the added thickness mostly repeats.", "note": "This is one small glass. Its step scatters from glass to glass by 0.6 to 1.2 V, depending on the layer, so only the mean of many is a prediction. A state's shares are as our DFT code divides it among the atoms, and another division would give other shares.", "caution": "Some of these results are doubtful; see the notes after them.", "zero_of_the_shifts": "The blank only adds HfO₂ to HfO₂, which should shift nothing, yet its vacuum step lies 0.26 ± 0.05 V from that of the stack with no layer, for an unknown cause. So the zero of these shifts is unsure by about that much, and those from the blank were mostly more negative than the measured ones.", "threshold_shift_of_all_cells_V": {"mean": -0.297, "standard_error": 0.073, "cells": 128, "mean_from_the_stack_with_no_layer": -0.032}, "r2SCAN": {"vacuum_step_hafnia_less_silica_eV": 0.724, "slab_gap_eV": 2.491, "highest_filled_state_shares": {"O": 0.95, "Si": 0.0, "Hf": 0.05, "W": 0.0, "Dy": 0.0}, "lowest_empty_state_shares": {"O": 0.42, "Si": 0.02, "Hf": 0.0, "W": 0.54, "Dy": 0.02}, "threshold_shift_V": -2.35, "largest_force_left_eV_per_angstrom": 0.371, "dopants": {"Dy": {"effective_coordination_number": 4.85, "oxygen_bond_angstrom": 2.25, "share_of_its_oxygens_on_Si": 0.3, "share_of_its_oxygens_on_Hf": 0.55}, "W": {"effective_coordination_number": 4.49, "oxygen_bond_angstrom": 1.835, "share_of_its_oxygens_on_Si": 0.35, "share_of_its_oxygens_on_Hf": 0.24}}, "Si_O_Si_bridges": 41, "oxygens_on_one_Si": 14, "O_O_bonds": 0}, "structure_from_the_learned_potentials": {"cell_angstrom": [10.5, 10.5, 30.0], "elements": "O Si O O O O O O O O O O O Si Si Si O O Si Si O O O O Si Si O Si Si O Si O Si O O O O Si O Si Si O O O Si O O O O O Si O O O O O O O Si O Si O Si O O Si Si Si Si O O O O Hf O O O Hf O O O Hf O O Hf O O Hf Hf O O Hf O O O O Hf O O O O Hf Hf O Hf O Hf Hf O Hf O O O Hf O O Hf O O Hf O O O Hf Hf O Hf O O O O Hf Hf O O Hf O O O O O Hf O O O O O O O O O W W O O O O O Dy O W O Dy W Dy O O O O Dy", "tags": "10011000111011110011001000001110011011000111110101101001111000011100110012112122211122112221111112212122222121121222112122112111221221122111222111111111111111111111111111", "positions_angstrom": [[8.667, 0.011, 11.296], [8.002, 7.991, 6.02], [7.133, 3.147, 7.391], [7.914, 6.484, 9.408], [2.35, 7.747, 12.688], [8.863, 3.274, 5.483], [6.727, 7.056, 5.633], [1.797, 2.548, 8.47], [3.087, 6.378, 14.746], [4.633, 1.036, 14.102], [1.894, 7.417, 10.158], [3.029, 1.208, 6.556], [6.616, 1.455, 12.013], [7.041, 10.469, 11.528], [0.037, 8.832, 15.948], [2.175, 8.525, 11.275], [7.755, 9.486, 5.358], [6.931, 1.698, 5.134], [4.571, 4.926, 11.305], [6.062, 0.278, 14.132], [6.109, 5.636, 7.766], [7.339, 0.576, 7.494], [0.551, 5.229, 9.934], [2.779, 5.827, 8.372], [5.842, 5.8, 6.179], [6.678, 1.872, 8.261], [9.803, 2.257, 7.939], [6.895, 0.259, 5.936], [4.773, 9.251, 9.594], [0.854, 9.493, 11.442], [0.348, 4.467, 14.836], [10.271, 7.116, 8.151], [10.006, 3.238, 6.62], [10.402, 2.615, 10.45], [5.09, 3.383, 11.38], [5.298, 10.439, 5.938], [5.693, 5.501, 10.295], [6.613, 2.867, 11.269], [10.113, 4.796, 7.066], [2.876, 5.554, 6.772], [8.895, 7.682, 8.81], [7.11, 2.424, 9.733], [7.761, 3.931, 11.734], [6.082, 10.071, 10.239], [1.789, 7.149, 14.093], [9.157, 9.212, 15.225], [8.03, 8.326, 7.605], [3.061, 5.069, 10.802], [1.516, 6.285, 6.187], [6.52, 9.695, 12.897], [10.044, 9.924, 10.577], [4.183, 9.732, 8.104], [7.352, 1.188, 14.507], [0.881, 2.665, 5.971], [4.234, 6.1, 6.048], [9.348, 8.589, 9.999], [0.747, 5.899, 14.079], [3.58, 9.232, 10.721], [2.012, 5.842, 9.815], [3.01, 3.944, 6.578], [10.464, 6.344, 6.727], [6.355, 4.455, 5.364], [4.367, 0.51, 7.141], [3.786, 3.648, 13.875], [0.2, 0.303, 9.363], [6.252, 6.433, 9.154], [2.219, 2.569, 6.89], [7.271, 3.165, 5.778], [0.406, 1.902, 9.134], [5.458, 7.82, 9.23], [9.401, 7.14, 5.721], [5.075, 1.674, 8.044], [7.445, 10.174, 20.677], [9.21, 10.061, 24.438], [4.268, 7.693, 17.447], [7.804, 6.507, 12.856], [5.709, 8.597, 23.045], [9.167, 6.027, 20.736], [2.209, 0.82, 22.858], [2.21, 3.345, 23.046], [7.46, 0.854, 24.814], [5.662, 6.289, 17.398], [7.636, 9.982, 17.768], [7.278, 4.842, 20.653], [7.458, 7.478, 23.334], [3.958, 6.105, 24.806], [3.936, 7.278, 21.043], [5.747, 0.974, 20.69], [2.21, 10.062, 24.439], [3.961, 8.913, 24.866], [9.208, 0.814, 22.855], [7.555, 8.61, 19.428], [7.58, 2.132, 21.184], [4.554, 4.564, 16.24], [3.957, 1.95, 21.219], [9.79, 9.713, 19.743], [7.747, 3.449, 19.236], [3.96, 0.855, 24.809], [2.21, 8.595, 23.047], [7.432, 7.313, 17.095], [5.71, 6.071, 22.853], [2.088, 6.085, 20.765], [3.959, 2.23, 23.339], [9.209, 3.34, 23.05], [5.71, 4.814, 24.435], [7.456, 3.664, 24.864], [3.958, 7.481, 23.336], [2.191, 2.941, 20.68], [7.458, 8.912, 24.861], [3.816, 8.457, 19.196], [6.304, 1.806, 16.906], [0.461, 3.662, 24.864], [10.362, 4.651, 16.364], [5.71, 10.063, 24.438], [9.211, 8.592, 23.046], [0.457, 6.103, 24.814], [9.226, 0.862, 20.722], [5.972, 7.232, 19.327], [9.213, 6.064, 22.854], [9.005, 5.872, 17.387], [2.204, 6.069, 22.856], [3.96, 3.664, 24.864], [7.311, 4.662, 17.62], [0.594, 8.555, 18.766], [0.459, 7.475, 23.34], [3.574, 4.629, 20.898], [5.379, 5.681, 20.635], [9.367, 4.788, 19.096], [0.46, 8.911, 24.866], [7.459, 6.106, 24.806], [5.685, 6.587, 15.176], [2.209, 4.813, 24.438], [7.458, 2.227, 23.34], [0.37, 7.204, 21.198], [5.924, 2.406, 19.284], [0.46, 2.226, 23.338], [5.709, 3.347, 23.044], [6.395, 4.262, 14.134], [4.925, 4.961, 18.787], [2.216, 9.63, 19.125], [5.712, 0.821, 22.857], [9.21, 4.812, 24.438], [0.457, 0.852, 24.81], [2.285, 2.611, 18.735], [0.907, 4.531, 20.734], [1.219, 8.416, 14.897], [8.36, 5.825, 15.234], [7.714, 7.416, 21.204], [2.022, 7.075, 19.045], [2.96, 1.704, 16.281], [9.579, 4.007, 13.824], [7.973, 4.964, 13.692], [4.545, 5.287, 14.538], [0.527, 9.954, 17.051], [9.114, 1.538, 16.459], [9.26, 2.025, 19.043], [1.464, 3.303, 14.831], [5.094, 9.938, 19.611], [4.391, 2.966, 17.837], [0.499, 1.889, 21.213], [2.99, 2.042, 14.51], [9.144, 7.278, 19.087], [7.438, 7.96, 14.888], [7.549, 0.689, 16.397], [0.545, 1.652, 17.573], [6.226, 9.779, 15.443], [10.408, 7.544, 16.959], [4.742, 5.735, 12.688], [1.991, 1.014, 13.586], [9.234, 4.266, 9.997]]}, "structure_after_r2SCAN": {"cell_angstrom": [10.5, 10.5, 30.0], "elements": "O Si O O O O O O O O O O O Si Si Si O O Si Si O O O O Si Si O Si Si O Si O Si O O O O Si O Si Si O O O Si O O O O O Si O O O O O O O Si O Si O Si O O Si Si Si Si O O O O Hf O O O Hf O O O Hf O O Hf O O Hf Hf O O Hf O O O O Hf O O O O Hf Hf O Hf O Hf Hf O Hf O O O Hf O O Hf O O Hf O O O Hf Hf O Hf O O O O Hf Hf O O Hf O O O O O Hf O O O O O O O O O W W O O O O O Dy O W O Dy W Dy O O O O Dy", "tags": "10011000111011110011001000001110011011000111110101101001111000011100110012112122211122112221111112212122222121121222112122112111221221122111222111111111111111111111111111", "positions_angstrom": [[8.718, -0.008, 11.306], [8.002, 7.991, 6.02], [7.133, 3.147, 7.391], [7.921, 6.486, 9.394], [2.562, 7.689, 12.603], [8.863, 3.274, 5.483], [6.727, 7.056, 5.633], [1.797, 2.548, 8.47], [3.301, 6.327, 14.753], [4.937, 1.066, 14.273], [1.95, 7.445, 10.115], [3.029, 1.208, 6.556], [6.684, 1.446, 12.02], [7.091, 10.452, 11.561], [0.317, 8.703, 15.906], [2.251, 8.523, 11.26], [7.755, 9.486, 5.358], [6.931, 1.698, 5.134], [4.628, 4.914, 11.326], [6.322, 0.242, 14.248], [6.109, 5.636, 7.766], [7.339, 0.576, 7.494], [0.599, 5.249, 9.97], [2.779, 5.827, 8.372], [5.842, 5.8, 6.179], [6.678, 1.872, 8.261], [9.803, 2.257, 7.939], [6.895, 0.259, 5.936], [4.815, 9.261, 9.592], [0.901, 9.451, 11.442], [0.573, 4.367, 14.638], [10.271, 7.116, 8.151], [10.006, 3.238, 6.62], [10.419, 2.616, 10.446], [5.12, 3.358, 11.342], [5.298, 10.439, 5.938], [5.721, 5.499, 10.291], [6.646, 2.843, 11.264], [10.113, 4.796, 7.066], [2.876, 5.554, 6.772], [8.895, 7.682, 8.81], [7.121, 2.397, 9.723], [7.799, 3.905, 11.696], [6.13, 10.056, 10.254], [2.025, 7.013, 13.981], [9.387, 9.178, 15.329], [8.03, 8.326, 7.605], [3.117, 5.095, 10.823], [1.516, 6.285, 6.187], [6.629, 9.676, 12.932], [10.086, 9.902, 10.593], [4.183, 9.732, 8.104], [7.733, 1.037, 14.479], [0.881, 2.665, 5.971], [4.234, 6.1, 6.048], [9.373, 8.582, 9.992], [1.037, 5.738, 13.817], [3.619, 9.273, 10.696], [2.061, 5.858, 9.839], [3.01, 3.944, 6.578], [10.464, 6.344, 6.727], [6.355, 4.455, 5.364], [4.367, 0.51, 7.141], [4.043, 3.584, 13.979], [0.223, 0.297, 9.373], [6.262, 6.432, 9.156], [2.219, 2.569, 6.89], [7.271, 3.165, 5.778], [0.409, 1.895, 9.135], [5.48, 7.826, 9.206], [9.401, 7.14, 5.721], [5.075, 1.674, 8.044], [8.07, 10.214, 20.607], [9.671, 10.102, 24.456], [4.682, 7.622, 17.421], [8.001, 6.465, 12.769], [6.17, 8.639, 23.063], [9.526, 6.237, 20.722], [2.671, 0.862, 22.876], [2.672, 3.387, 23.065], [7.921, 0.896, 24.832], [6.027, 6.17, 17.409], [8.042, 9.937, 17.768], [7.72, 4.889, 20.692], [7.92, 7.52, 23.353], [4.419, 6.146, 24.824], [4.383, 7.313, 21.044], [6.263, 0.963, 20.728], [2.671, 10.104, 24.458], [4.422, 8.954, 24.884], [9.669, 0.856, 22.873], [7.733, 8.668, 19.399], [8.002, 2.17, 21.217], [4.842, 4.536, 16.299], [4.492, 1.958, 21.222], [10.733, 10.254, 19.493], [8.15, 3.507, 19.271], [4.421, 0.896, 24.828], [2.671, 8.637, 23.065], [7.776, 7.233, 17.044], [6.172, 6.113, 22.871], [2.536, 6.118, 20.796], [4.421, 2.271, 23.357], [9.671, 3.382, 23.068], [6.171, 4.855, 24.453], [7.918, 3.706, 24.883], [4.419, 7.522, 23.354], [2.709, 2.97, 20.716], [7.92, 8.954, 24.88], [4.248, 8.429, 19.138], [6.867, 1.783, 16.862], [0.922, 3.703, 24.883], [10.637, 4.674, 16.153], [6.172, 10.105, 24.456], [9.672, 8.633, 23.065], [0.918, 6.144, 24.833], [9.725, 0.987, 20.735], [6.331, 7.131, 19.292], [9.674, 6.106, 22.872], [9.37, 5.849, 17.298], [2.665, 6.11, 22.874], [4.421, 3.705, 24.882], [7.706, 4.604, 17.583], [1.036, 8.552, 18.711], [0.92, 7.517, 23.358], [4.053, 4.666, 21.001], [5.814, 5.689, 20.707], [9.732, 5.014, 19.086], [0.921, 8.953, 24.884], [7.92, 6.147, 24.824], [5.932, 6.526, 15.162], [2.67, 4.854, 24.456], [7.92, 2.269, 23.358], [0.816, 7.257, 21.19], [6.422, 2.312, 19.254], [0.921, 2.268, 23.357], [6.171, 3.388, 23.062], [6.59, 4.215, 14.13], [5.373, 4.831, 18.839], [2.743, 9.684, 18.886], [6.173, 0.862, 22.876], [9.671, 4.854, 24.456], [0.919, 0.894, 24.828], [2.857, 2.495, 18.813], [1.45, 4.547, 20.582], [1.328, 8.244, 14.726], [8.596, 5.794, 15.155], [8.01, 7.478, 21.219], [2.478, 7.141, 19.067], [3.062, 1.613, 16.281], [9.748, 3.962, 13.671], [8.156, 4.943, 13.648], [4.775, 5.214, 14.579], [1.0, 9.755, 16.934], [9.673, 1.37, 16.551], [9.688, 2.207, 19.113], [1.645, 3.167, 14.561], [5.717, 9.782, 19.68], [4.864, 2.886, 17.859], [0.983, 1.989, 21.244], [3.173, 1.939, 14.528], [9.534, 7.612, 19.155], [7.64, 7.938, 14.894], [8.084, 0.617, 16.367], [1.09, 1.233, 17.954], [6.509, 9.721, 15.513], [10.751, 7.432, 16.942], [4.871, 5.684, 12.707], [2.35, 0.79, 13.576], [9.278, 4.29, 10.059]]}, "notes_on_the_results": {"known_limit": "Where our DFT code holds a lanthanide's 4f shell in the core, it uses pslibrary's PAW files with an added f projector. That projector was set by agreement with VASP, so a repeat in VASP isn't wholly independent. "}, "run_times": ["melt and quench of 2 cells with the learned potential PET-MAD, 64 runs (170 atoms): 2,054 to 5,430 s each on 4 vCPUs (AMD EPYC, Intel Xeon).", "r²SCAN relaxation in our DFT code, 128 runs (170 atoms): 115 to 960 s each on 16 vCPUs (AMD EPYC, Intel Xeon).", "HSE06 single point in our DFT code, 4 runs (170 atoms): 704 to 1,156 s each on 16 vCPUs (AMD EPYC, Intel Xeon)."]}